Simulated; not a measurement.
{"formula": "NiV2F12", "space_group": "P-1", "property": "electronic permittivity and Born charges", "method": {"name": "HSE06 perturbation theory, with the ions held, on the structure from r²SCAN+U+rVV10 (U = 2.4 eV on Ni and 1 eV on V), in its magnetic order", "program": "dft", "known_error": "In our tests of HSE06 on 15 magnetic insulators, beside four in which it gave no value or didn't finish, the electronic permittivity was typically 6% from the measured one, and no crystal's mean error was much over 10%, except in two compounds of Eu, whose values were 20 and 51% too high, but no tested crystal was made of layers or chains."}, "notes": ["The indices and the reflectance, at normal incidence, hold well below the gap and above the vibrations, and the polarisability is by Clausius and Mossotti's relation. A single permittivity is a mean over directions, and the single index and the reflectance follow from the mean electronic permittivity. The principal indices are listed lowest first, and the birefringence is their spread.", "Tensors have x along a and y in the plane of a and b, and a Born tensor is that of the atom at its site's listed position, with a row for each direction of the field. An element's sites are numbered in the structure's order.", "The structure's stability wasn't tested in HSE06.", "The remaining notes are on the crystal's structure and ground state.", "In our tests on five chlorides and bromides, the gap in r²SCAN with a U was up to 1.5 eV too narrow. We have tested no fluoride, whose gap may be several eV too narrow.", "r²SCAN+U+rVV10 can choose the wrong magnetic order, or give one to a crystal that really has none."], "caution": "The crystal's structure or ground state is in some doubt; see the notes after the results.", "structure": {"cell": {"a": 4.797, "b": 5.169, "c": 8.438, "alpha": 74.38, "beta": 89.78, "gamma": 62.85}, "sites": [["Ni", "1a", 0, 0, 0], ["V", "2i", 0.2608, 0.5115, 0.7359], ["F", "2i", 0.0232, 0.2707, 0.4344], ["F", "2i", 0.0032, 0.7342, 0.8672], ["F", "2i", 0.0698, 0.2659, 0.802], ["F", "2i", 0.438, 0.7404, 0.7078], ["F", "2i", 0.4629, 0.7383, 0.066], ["F", "2i", 0.4816, 0.7331, 0.3627]], "relaxed_in": "r²SCAN+U+rVV10 (U = 2.4 eV on Ni and 1 eV on V)", "starting_structure": "a guess, made by putting other elements into another crystal's structure, and relaxing or resizing it with learned potentials"}, "values": {"electronic_permittivity": 2.7, "refractive_index": 1.64, "principal_refractive_indices": [1.631, 1.646, 1.656], "birefringence": 0.024, "reflectance_below_the_gap": 0.059, "electronic_polarisability_Å3_per_formula_unit": 15.4, "electronic_permittivity_tensor": [[2.71, -0.01, 0.02], [-0.01, 2.74, 0], [0.02, 0, 2.67]], "born_charges_e": [{"site": "Ni", "mean": 2.42, "tensor": [[2.38, -0.13, -0.33], [0.07, 2.68, -0.07], [0.32, -0.08, 2.2]]}, {"site": "V", "mean": 5.07, "tensor": [[5.15, 0.07, 0.35], [-0.12, 5.04, 0.07], [-0.18, 0.08, 5.01]]}, {"site": "F1", "mean": -0.94, "tensor": [[-0.78, 0.22, -0.57], [0.23, -0.56, 0.35], [-0.62, 0.39, -1.48]]}, {"site": "F2", "mean": -1.19, "tensor": [[-0.71, 0.29, 0.22], [0.31, -1.79, -0.9], [0.21, -0.78, -1.08]]}, {"site": "F3", "mean": -1.21, "tensor": [[-1.72, -0.77, 0.58], [-0.74, -1.03, 0.41], [0.5, 0.34, -0.87]]}, {"site": "F4", "mean": -0.87, "tensor": [[-1.31, -0.63, 0.09], [-0.61, -0.86, 0.06], [0.22, 0.15, -0.44]]}, {"site": "F5", "mean": -1.16, "tensor": [[-1.18, 0.48, -0.75], [0.45, -0.88, 0.53], [-0.62, 0.48, -1.44]]}, {"site": "F6", "mean": -0.91, "tensor": [[-0.64, 0.41, 0.24], [0.44, -1.27, -0.48], [0.34, -0.62, -0.81]]}]}, "ground_state": {"method": "r²SCAN+U+rVV10", "program": "dft", "energy_above_hull_meV_per_atom": 0, "magnetic_order": "ferromagnetic", "kind_of_order_is_decided_in_this_method": false}, "notes_on_the_results": {"notes": ["Light that passes straight through the layers has indices of 1.644 and 1.656, which differ by 0.011.", "The remaining notes are on the crystal's structure and ground state.", "The magnetic order is undecided, since the lowest states are too close to rank with confidence."]}, "run_times": {"this_property": ["HSE06 single point (15 atoms, 24 k-points, spin-polarised): 21 s on 16 vCPUs (AMD EPYC).", "HSE06 DFPT permittivity and Born charges with their ground state (15 atoms, 24 k-points, further k-points of its own for the field's response, spin-polarised): 5.1 min on 16 vCPUs (AMD EPYC).", "Together these used 87 vCPU-minutes."]}}